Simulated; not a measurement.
{"formula": "CaRhAs", "space_group": "P2_13", "property": "relaxed structure and formation energy", "method": {"name": "r²SCAN", "program": "dft", "known_error": "On compounds other than oxides and halides in our tests, it missed measured formation enthalpies by 0.06 eV per atom and volumes by 1.6% on average. Its competing phases and elements may have used any of our builds. Put on one zero, their energies agreed within 0.13 meV per atom in nine of ten, but about one magnetic run in fifty ended in another state."}, "notes": ["A learned potential took the relaxation's first steps, and DFT finished it. No distortion of lower symmetry was looked for, except any that an order of spins or orbitals brings, so the crystal may be unstable against one.", "The hull is built from a list of measured and predicted phases of these elements, in the same method. Most of those were relaxed by a learned potential and then loosely by DFT, which in a few left the potential's cell as it was.", "In our tests the cohesive energies of 22 transition metals missed by 0.4 eV per atom on average, and a compound carries its elements' errors in proportion.", "The states at the Fermi level are averaged over about 0.1 eV.", "The formation energy is relative to fcc Ca, fcc Rh and black As (not its usual form)."], "caution": "Some of these results are doubtful; see the notes after them.", "structure": {"cell": {"a": 6.363}, "sites": [["Ca", "4a", 0.112, 0.112, 0.112], ["Rh", "4a", 0.4204, 0.4204, 0.4204], ["As", "4a", 0.8212, 0.8212, 0.8212]], "relaxed_in": "r²SCAN", "before_relaxation": {"source": "a calculated one from the Alexandria database", "space_group": "P2_13", "cell": {"a": 6.411}, "sites": [["Ca", "4a", 0.1117, 0.1117, 0.1117], ["Rh", "4a", 0.4205, 0.4205, 0.4205], ["As", "4a", 0.819, 0.819, 0.819]]}}, "values": {"formation_energy_eV_per_atom": -0.954, "energy_above_hull_meV_per_atom": 53, "cohesive_energy_eV_per_atom": 4.42, "band_gap_eV": 0.0, "states_at_fermi_level_per_eV_per_atom": 0.23, "unenhanced_sommerfeld_coefficient_mJ_per_K2_per_mol_of_atoms": 0.53, "density_g_per_cm3": 5.62, "volume_Å3_per_atom": 21.47, "magnetic_order": "none", "dimensions_of_bonding": 3, "is_polar": false, "nearest_neighbours_Å": {"Rh–As": 2.34, "Ca–As": 3.09}, "neighbours": {"Ca": "4 As (3 at 3.09 and 1 at 3.20 Å) [CaAs₄, all to one side, with angles of 79 and 117°]", "Rh": "3 As at 2.34 Å [RhAs₃, with angles of 118°]", "As": "3 Rh at 2.34 Å and 4 Ca (3 at 3.09 and 1 at 3.20 Å)"}, "shortest_distances_of_other_pairs_Å": {"Ca–Rh": 3.22, "Ca–Ca": 3.9, "Rh–Rh": 3.98}, "lowest_mixture_of_other_formulas": [{"formula": "Ca5Rh19As12", "space_group": "P-62m", "share_of_atoms": 0.462, "formation_energy_eV_per_atom": -0.804, "structure_is_by_analogy": true}, {"formula": "Ca3Rh2As2", "space_group": "Pbcm", "share_of_atoms": 0.314, "formation_energy_eV_per_atom": -1.043, "structure_is_from": "Alexandria"}, {"formula": "Ca3As2", "space_group": "Pnma", "share_of_atoms": 0.224, "formation_energy_eV_per_atom": -1.376, "structure_is_from": "our own calculations"}], "energy_above_that_mixture_meV_per_atom": 53}, "notes_on_the_results": {"notes": ["Through its 4 As, Ca shares edges with 3 Rh, and corners with 12 Ca (Ca–As–Ca 78 to 133°) and 6 Rh. Through its 3 As, Rh shares edges with 3 Ca, and corners with 6 Ca and 6 Rh (Rh–As–Rh 117°).", "Another structure of this formula, one from Alexandria in space group P-62m, lies 40 meV per atom below the crystal. That structure has a formation energy of −0.994 eV per atom and 18.4 Å³ per atom, and is listed with 9 atoms in its primitive cell. On its own mesh of k-points, that structure's gap is zero in r²SCAN.", "No lower state came from starting with parallel spins.", "Its electrons could fill whole bands, but these overlap the next by at least 0.93 eV."]}, "run_times": {"relaxation_and_ground_state": ["The learned potential PET-MAD, first guess at the structure, which DFT may not use (12 atoms): 9 s on 4 vCPUs (AMD EPYC).", "r²SCAN single point, 5 runs (12 atoms): from 14 s (32 k-points, spin-polarised) to 30 s (432 k-points) on 4 vCPUs (Intel Xeon), summing to 1.8 min.", "r²SCAN relaxation (12 atoms, 128 k-points, 5 steps): 24 s on 4 vCPUs (Intel Xeon).", "r²SCAN single point with band energies (12 atoms, 250 k-points, bands at 60 k-points): 10 s on 16 vCPUs (Intel Xeon).", "Together these used 12 vCPU-minutes."]}}